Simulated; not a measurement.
{"material": "ErSi on AlAs(001)", "family": "semiconductors under one contact", "design": {"semiconductor": "AlAs", "face": "(001)", "contact": "ErSi"}, "name": "ErSi on AlAs(001)", "semiconductor": "AlAs", "semiconductor_face": "(001)", "contact": "ErSi", "contact_structure": "CrB type", "contact_space_group": "Cmcm", "spin": "none, so any magnetic order is left out", "terminating_element": null, "segregated_element": null, "method": "Periodic cells of alternating semiconductor and contact, each with two interfaces and its own orientation of the contact, which takes the strain. The learned potential PET-MAD chose each cell's endings and arrangement. Our DFT code then relaxed all but the semiconductor's middle in r²SCAN (PAW, 480 eV). A barrier joins r²SCAN's Fermi level to the bulk's HSE06 band edges through the electrostatic potential in that middle, with spin–orbit coupling in the valence edge. It and the interface energy are means of the cell's two interfaces. The interface energy is against the bulk semiconductor and the strained contact, whose strain energy is the learned potential's, at the chemical potentials given, which are in the middle of any range that is left free, and against the pure element for any added atoms. That with no reservoir has each cell at the potentials that favour it least, of those that the two crystals allow. A relaxation has settled once its forces are under 0.12 eV/Å and the next step promises under 0.03 eV, or once they are under 0.35 eV/Å and two steps have gained under 0.03 eV.", "check_against_measurements": {"summary": "The calculated electron barriers were compared with 84 published values, for cleanly laid metals and a few silicides on 16 semiconductors, and their difference between two semiconductors under one contact was 0.42 eV off (root mean square), or 0.38 eV without two partly finished cases. Diamond, SiC, GaN and ZnO were then set aside, as their barriers had been 0.6 to 1.2 eV off in separate checks of changing the contact, and on the other eleven it was 0.30 eV off, against 0.58 eV for predicting none, with barriers that were 0.16 eV too low on average, and nearly 0.4 eV on ZnS, ZnTe and CdTe. The difference between two contacts on one III–V crystal was worse than predicting none, and so was that between two nitrides or other such compounds on Si or Ge. On Ge, counting a later comparison, six of the seven contacts that were calculated under 0.35 eV measure 0.49 to 0.60. The ordered alloys, InAs, GaSb, AlSb, AlP, BP, BAs, BeTe, CdSe, the polar faces of CdS, compound contacts on any of these but Si and Ge, hole barriers, interface energies and the effect of changing the face are unchecked.", "properties": {"electron barrier": {"bar": "missed, with an error in a change of 0.42 eV, against a bar of 0.40 and 1.50 for predicting no change, once two partly finished cases are counted", "least_change_taken_as_resolved": "0.45 eV"}}, "failed": {"a barrier's change between two contacts on one III–V crystal": "an error in a change of 0.22 eV, against a bar of 0.40 and 0.17 for predicting no change", "a barrier's change between two nitrides or other such compounds on Si or Ge": "an error in a change of 0.36 eV, against a bar of 0.40 and 0.26 for predicting no change"}}, "known_limit": "Where our DFT code holds a lanthanide's 4f shell in the core, it uses pslibrary's PAW files with an added f projector. That projector was set by agreement with VASP, so a repeat in VASP isn't wholly independent.", "notes": ["arsenic's chemical potential is against its layers as r²SCAN relaxed them, which lie much further apart than in grey arsenic", "the 4f electrons of Er are held in the core, as for a trivalent atom", "every interface is clean and at 0 K; the search lets the outer 3 to 4 Å of each crystal mix, which for a reactive metal can take up most or all of the contact, as that may be only 11 Å thick", "the search is short and can miss the lowest arrangement, and the barriers have no image lowering or band bending", "the k-mesh is shifted to leave out the zone's centre, so states at a band's very edge aren't sampled; a negative barrier means that the Fermi level lies in the band, and its size is rough", "VASP supplied the band edges' small steps from the k-mesh to the true extrema, and the spin–orbit shift", "the learned potential was given Y in place of Er"], "caution": "Some of these results are doubtful; see the notes after them.", "electron_barrier_eV": 0.08, "hole_barrier_eV": 1.91, "hse06_band_gap_eV": 1.99, "interface_energy_J_per_m2": -0.34, "interface_energy_with_no_reservoir_J_per_m2": 0.96, "values_are": "means over the cells", "cells_without_a_result": 0, "barrier_standard_error_eV": 0.17, "barrier_standard_error_is": "from these cells' scatter", "chemical_potentials_against_the_elements_eV": {"Al": -0.63, "As": -0.63, "Er": -0.9, "Si": -0.9}, "cells": [{"contact_face": "(010)", "contact_strains_percent": [5.8, -4.9], "area_angstrom2": 64.4, "formula": "Al32As36Er24Si16", "electron_barrier_eV": -0.08, "hole_barrier_eV": 2.08, "interface_energy_J_per_m2": -0.35, "k_mesh": [4, 4, 1], "largest_force_eV_per_angstrom": 0.061, "relaxation_settled": true, "thickest_mixed_layer_angstrom": 0.0, "contact_atoms": 40, "contact_atoms_over_3.6_angstrom_from_the_semiconductors": 24, "structure_from_the_learned_potential": {"lattice_angstrom": [[8.028, 0.0, 0.0], [0.0, 8.028, 0.0], [-2.0, -2.017, 37.587]], "species": ["Si", "Si", "Si", "Si", "Er", "Er", "Er", "Er", "Er", "Er", "Er", "Er", "As", "As", "As", "As", "Al", "Al", "Al", "Al", "As", "As", "As", "As", "Al", "Al", "Al", "Al", "As", "As", "As", "As", "Al", "Al", "Al", "Al", "As", "As", "As", "As", "Al", "Al", "Al", "Al", "As", "As", "As", "As", "Al", "Al", "Al", "Al", "As", "As", "As", "As", "Al", "Al", "Al", "Al", "As", "As", "As", "As", "Al", "Al", "Al", "Al", "As", "As", "As", "As", "Al", "Al", "Al", "Al", "As", "As", "As", "As", "Er", "Er", "Er", "Er", "Er", "Er", "Er", "Er", "Si", "Si", "Si", "Si", "Si", "Si", "Si", "Si", "Er", "Er", "Er", "Er", "Er", "Er", "Er", "Er", "Si", "Si", "Si", "Si"], "cartesian_positions_angstrom": [[6.016, 4.016, -15.31], [6.016, 8.03, -15.31], [2.002, 8.03, -15.31], [2.002, 4.016, -15.31], [8.023, 2.009, -14.603], [8.023, 6.022, -14.603], [4.01, 6.022, -14.603], [4.01, 2.009, -14.603], [6.019, 4.017, -12.385], [6.019, 8.03, -12.385], [2.005, 8.03, -12.385], [2.005, 4.017, -12.385], [8.026, 2.01, -11.561], [8.026, 6.023, -11.561], [4.012, 6.023, -11.561], [4.012, 2.01, -11.561], [6.021, 6.02, -9.945], [6.021, 2.006, -9.945], [2.007, 2.006, -9.945], [2.007, 6.02, -9.945], [2.004, 4.012, -8.553], [6.019, 4.012, -8.553], [2.004, 8.026, -8.553], [6.019, 8.026, -8.553], [4.011, 0.001, -7.098], [4.012, 4.015, -7.098], [8.025, 4.015, -7.097], [8.025, 0.001, -7.097], [4.014, 6.021, -5.706], [4.014, 2.007, -5.706], [8.027, 6.02, -5.706], [8.027, 2.007, -5.706], [6.021, 2.007, -4.257], [6.021, 6.021, -4.257], [2.007, 2.007, -4.257], [2.007, 6.021, -4.257], [6.021, 4.014, -2.838], [6.021, 0.0, -2.838], [2.007, 4.014, -2.838], [2.007, 0.0, -2.838], [0.0, 0.0, -1.419], [0.0, 4.014, -1.419], [4.014, 0.0, -1.419], [4.014, 4.014, -1.419], [0.0, 2.007, 0.0], [0.0, 6.021, 0.0], [4.014, 2.007, 0.0], [4.014, 6.021, 0.0], [2.007, 6.021, 1.419], [2.007, 2.007, 1.419], [6.021, 6.021, 1.419], [6.021, 2.007, 1.419], [2.007, 0.0, 2.838], [2.007, 4.014, 2.838], [6.021, 0.0, 2.838], [6.021, 4.014, 2.838], [4.014, 4.014, 4.257], [4.014, 0.0, 4.257], [8.028, 4.014, 4.257], [8.028, 0.0, 4.257], [4.014, 6.02, 5.707], [4.014, 2.007, 5.707], [8.028, 6.02, 5.707], [8.028, 2.007, 5.707], [2.007, 6.02, 7.096], [6.021, 2.006, 7.096], [6.021, 6.02, 7.096], [2.007, 2.006, 7.096], [2.009, 8.027, 8.554], [6.023, 4.013, 8.554], [6.023, 8.027, 8.554], [2.009, 4.013, 8.554], [4.017, 8.027, 9.943], [0.003, 8.027, 9.943], [0.003, 4.013, 9.943], [4.017, 4.013, 9.943], [0.001, 6.019, 11.562], [4.015, 2.005, 11.562], [4.015, 6.019, 11.562], [0.001, 2.005, 11.562], [2.008, 8.024, 12.403], [2.008, 4.011, 12.403], [6.022, 8.024, 12.403], [6.022, 4.011, 12.403], [4.014, 6.013, 14.618], [8.028, 6.013, 14.618], [4.014, 1.999, 14.618], [8.028, 1.999, 14.618], [2.006, 8.021, 15.322], [2.006, 4.007, 15.322], [6.02, 8.021, 15.322], [6.02, 4.007, 15.322], [0.001, 4.007, 16.905], [0.001, 8.021, 16.905], [4.015, 4.007, 16.905], [4.015, 8.021, 16.905], [6.024, 2.0, 17.649], [6.024, 6.013, 17.649], [2.01, 2.0, 17.649], [2.01, 6.013, 17.649], [8.029, 4.005, 19.952], [8.029, 8.019, 19.952], [4.015, 4.005, 19.952], [4.015, 8.019, 19.952], [6.021, 1.999, 20.69], [6.021, 6.013, 20.69], [2.007, 1.999, 20.69], [2.007, 6.013, 20.69]]}, "structure_relaxed_in_r2scan": {"lattice_angstrom": [[8.028, 0.0, 0.0], [0.0, 8.028, 0.0], [-2.004, -2.014, 37.363]], "species": ["Si", "Si", "Si", "Si", "Er", "Er", "Er", "Er", "Er", "Er", "Er", "Er", "As", "As", "As", "As", "Al", "Al", "Al", "Al", "As", "As", "As", "As", "Al", "Al", "Al", "Al", "As", "As", "As", "As", "Al", "Al", "Al", "Al", "As", "As", "As", "As", "Al", "Al", "Al", "Al", "As", "As", "As", "As", "Al", "Al", "Al", "Al", "As", "As", "As", "As", "Al", "Al", "Al", "Al", "As", "As", "As", "As", "Al", "Al", "Al", "Al", "As", "As", "As", "As", "Al", "Al", "Al", "Al", "As", "As", "As", "As", "Er", "Er", "Er", "Er", "Er", "Er", "Er", "Er", "Si", "Si", "Si", "Si", "Si", "Si", "Si", "Si", "Er", "Er", "Er", "Er", "Er", "Er", "Er", "Er", "Si", "Si", "Si", "Si"], "cartesian_positions_angstrom": [[6.018, 4.015, -15.204], [6.018, 8.029, -15.204], [2.004, 8.029, -15.204], [2.004, 4.015, -15.204], [8.025, 2.008, -14.562], [8.025, 6.022, -14.562], [4.011, 6.022, -14.562], [4.011, 2.009, -14.562], [6.019, 4.014, -12.392], [6.019, 8.028, -12.392], [2.006, 8.028, -12.392], [2.006, 4.014, -12.392], [8.026, 2.007, -11.594], [8.026, 6.021, -11.594], [4.012, 6.021, -11.594], [4.012, 2.007, -11.594], [6.019, 6.02, -9.958], [6.019, 2.006, -9.958], [2.005, 2.006, -9.958], [2.005, 6.02, -9.958], [2.004, 4.013, -8.544], [6.018, 4.013, -8.544], [2.004, 8.027, -8.544], [6.018, 8.027, -8.544], [4.012, -0.001, -7.111], [4.012, 4.013, -7.111], [8.026, 4.013, -7.111], [8.026, -0.001, -7.111], [4.013, 6.02, -5.687], [4.013, 2.006, -5.687], [8.027, 6.02, -5.687], [8.027, 2.006, -5.687], [6.021, 2.007, -4.257], [6.021, 6.021, -4.257], [2.007, 2.007, -4.257], [2.007, 6.021, -4.257], [6.021, 4.014, -2.838], [6.021, 0.0, -2.838], [2.007, 4.014, -2.838], [2.007, 0.0, -2.838], [0.0, 0.0, -1.419], [0.0, 4.014, -1.419], [4.014, 0.0, -1.419], [4.014, 4.014, -1.419], [0.0, 2.007, 0.0], [0.0, 6.021, 0.0], [4.014, 2.007, 0.0], [4.014, 6.021, 0.0], [2.007, 6.021, 1.419], [2.007, 2.007, 1.419], [6.021, 6.021, 1.419], [6.021, 2.007, 1.419], [2.007, 0.0, 2.838], [2.007, 4.014, 2.838], [6.021, 0.0, 2.838], [6.021, 4.014, 2.838], [4.014, 4.014, 4.257], [4.014, 0.0, 4.257], [8.028, 4.014, 4.257], [8.028, 0.0, 4.257], [4.014, 6.02, 5.699], [4.014, 2.007, 5.699], [8.028, 6.02, 5.699], [8.028, 2.007, 5.699], [2.007, 6.019, 7.13], [6.021, 2.005, 7.13], [6.021, 6.019, 7.13], [2.007, 2.005, 7.13], [2.006, 8.026, 8.574], [6.02, 4.012, 8.574], [6.02, 8.026, 8.574], [2.006, 4.012, 8.574], [4.013, 8.024, 9.993], [-0.001, 8.024, 9.993], [-0.001, 4.01, 9.993], [4.013, 4.01, 9.993], [-0.002, 6.017, 11.627], [4.012, 2.003, 11.627], [4.012, 6.017, 11.627], [-0.002, 2.003, 11.627], [2.006, 8.024, 12.425], [2.006, 4.01, 12.425], [6.02, 8.024, 12.425], [6.02, 4.01, 12.425], [4.013, 6.016, 14.605], [8.027, 6.016, 14.604], [4.013, 2.003, 14.605], [8.027, 2.003, 14.604], [2.006, 8.023, 15.262], [2.006, 4.009, 15.262], [6.02, 8.023, 15.262], [6.02, 4.009, 15.262], [-0.003, 4.009, 16.902], [-0.003, 8.023, 16.902], [4.01, 4.009, 16.902], [4.01, 8.023, 16.902], [6.018, 2.002, 17.568], [6.018, 6.016, 17.568], [2.004, 2.002, 17.568], [2.004, 6.016, 17.568], [8.026, 4.008, 19.862], [8.026, 8.022, 19.862], [4.012, 4.008, 19.862], [4.012, 8.022, 19.862], [6.019, 2.001, 20.505], [6.019, 6.015, 20.505], [2.005, 2.001, 20.505], [2.005, 6.015, 20.505]]}}, {"contact_face": "(010)", "contact_strains_percent": [5.8, -4.9], "area_angstrom2": 80.6, "formula": "Al40As45Er32Si20", "electron_barrier_eV": 0.25, "hole_barrier_eV": 1.74, "interface_energy_J_per_m2": -0.33, "k_mesh": [4, 4, 1], "largest_force_eV_per_angstrom": 0.073, "relaxation_settled": true, "thickest_mixed_layer_angstrom": 2.6, "contact_atoms": 52, "contact_atoms_over_3.6_angstrom_from_the_semiconductors": 30, "structure_from_the_learned_potential": {"lattice_angstrom": [[4.014, 8.028, 0.0], [-8.028, 4.014, 0.0], [3.223, -2.141, 38.363]], "species": ["Si", "Si", "Si", "Si", "Si", "Er", "Er", "Er", "Er", "Er", "Er", "Er", "Er", "Er", "Er", "As", "As", "As", "As", "As", "Al", "Al", "Al", "Al", "Al", "Er", "Er", "As", "As", "As", "As", "As", "Al", "Al", "Al", "Al", "Al", "As", "As", "As", "As", "As", "Al", "Al", "Al", "Al", "Al", "As", "As", "As", "As", "As", "Al", "Al", "Al", "Al", "Al", "As", "As", "As", "As", "As", "Al", "Al", "Al", "Al", "Al", "As", "As", "As", "As", "As", "Al", "Al", "Al", "Al", "Al", "As", "As", "As", "As", "As", "Al", "Al", "Al", "Al", "Al", "As", "As", "As", "As", "As", "Al", "Al", "Al", "Al", "Al", "Er", "As", "As", "As", "As", "As", "Er", "Er", "Er", "Er", "Er", "Er", "Er", "Er", "Er", "Si", "Si", "Si", "Si", "Si", "Si", "Si", "Si", "Si", "Si", "Er", "Er", "Er", "Er", "Er", "Er", "Er", "Er", "Er", "Er", "Si", "Si", "Si", "Si", "Si"], "cartesian_positions_angstrom": [[-3.66, 3.294, -15.862], [-0.454, 5.686, -15.866], [-2.875, 8.923, -15.852], [2.761, 8.11, -15.832], [-6.068, 6.516, -15.823], [-0.063, 8.504, -15.214], [2.35, 5.305, -15.143], [-6.469, 3.71, -15.142], [-0.851, 2.885, -15.137], [-3.259, 6.092, -15.139], [-3.677, 3.251, -12.898], [-0.419, 5.675, -12.842], [-2.835, 8.887, -12.844], [-6.058, 6.566, -12.784], [2.722, 8.13, -12.793], [-0.081, 8.46, -12.37], [-6.518, 3.708, -12.201], [2.415, 5.358, -12.143], [-3.175, 6.066, -12.137], [-0.896, 2.882, -12.093], [-4.918, 4.98, -10.554], [-1.178, 9.936, -10.425], [-2.647, 2.374, -10.124], [1.01, 5.914, -10.08], [-1.67, 6.006, -9.989], [-3.982, 10.05, -9.697], [0.372, 1.916, -9.634], [2.016, 8.102, -8.858], [1.99, 4.04, -8.617], [-2.025, 8.034, -8.646], [-5.996, 3.816, -8.548], [-1.94, 4.059, -8.48], [0.006, 8.078, -7.209], [-4.023, 7.944, -7.119], [-3.999, 3.953, -7.079], [3.984, 7.999, -7.075], [0.095, 4.131, -7.036], [0.015, 9.998, -5.69], [-4.026, 5.978, -5.696], [-4.026, 9.986, -5.718], [-0.0, 2.028, -5.725], [0.006, 6.124, -5.689], [2.007, 6.021, -4.257], [-2.007, 2.007, -4.257], [-2.007, 6.021, -4.257], [-2.007, 10.034, -4.257], [-6.021, 6.021, -4.257], [2.007, 8.028, -2.838], [-2.007, 4.014, -2.838], [-2.007, 8.028, -2.838], [-6.021, 4.014, -2.838], [2.007, 4.014, -2.838], [-4.014, 8.028, -1.419], [4.014, 8.028, -1.419], [0.0, 4.014, -1.419], [0.0, 8.028, -1.419], [-4.014, 4.014, -1.419], [-4.014, 10.034, 0.0], [0.0, 2.007, 0.0], [0.0, 6.021, 0.0], [-4.014, 2.007, 0.0], [-4.014, 6.021, 0.0], [-2.007, 6.021, 1.419], [-2.007, 10.034, 1.419], [-6.021, 6.021, 1.419], [2.007, 6.021, 1.419], [-2.007, 2.007, 1.419], [-2.007, 8.028, 2.838], [-6.021, 4.014, 2.838], [2.007, 4.014, 2.838], [2.007, 8.028, 2.838], [-2.007, 4.014, 2.838], [0.0, 4.014, 4.257], [0.0, 8.028, 4.257], [-4.014, 4.014, 4.257], [-4.014, 8.028, 4.257], [0.0, 0.0, 4.257], [-0.088, 6.023, 5.672], [-4.04, 2.015, 5.709], [-4.016, 6.027, 5.748], [-3.964, 10.033, 5.673], [0.054, 1.995, 5.687], [1.982, 5.959, 6.914], [-1.973, 2.166, 7.007], [-6.015, 5.993, 7.174], [-2.011, 10.042, 7.183], [-2.035, 5.968, 7.206], [2.039, 8.038, 8.292], [-1.783, 3.965, 8.612], [1.895, 4.094, 8.578], [-2.069, 8.016, 8.658], [-5.922, 4.018, 8.721], [0.028, 8.631, 9.77], [-3.749, 3.277, 9.872], [-4.042, 11.694, 9.881], [1.763, 6.186, 9.886], [-4.103, 8.655, 9.956], [-0.106, 3.887, 11.076], [0.31, 6.817, 11.774], [-0.464, 1.14, 11.852], [-5.288, 7.573, 11.956], [-2.858, 4.357, 11.998], [-2.066, 9.963, 12.104], [-5.666, 4.742, 12.402], [-2.497, 7.171, 12.449], [0.731, 9.61, 12.542], [-4.823, 10.368, 12.565], [0.332, 6.718, 14.831], [-0.423, 1.185, 14.841], [-5.31, 7.586, 14.865], [-2.813, 4.334, 14.875], [-2.054, 9.967, 14.918], [-2.476, 7.144, 15.499], [-5.646, 4.771, 15.502], [0.772, 9.552, 15.538], [3.148, 6.384, 15.544], [-0.048, 3.955, 15.741], [-0.834, 8.36, 17.124], [-3.266, 11.596, 17.125], [-1.643, 2.748, 17.176], [-4.061, 5.964, 17.093], [1.554, 5.172, 17.166], [-4.46, 3.155, 17.882], [1.177, 2.336, 17.906], [-1.266, 5.58, 17.907], [-3.657, 8.769, 17.877], [1.961, 7.972, 17.888], [-0.847, 8.378, 20.182], [-3.248, 11.58, 20.176], [-1.648, 2.762, 20.195], [-4.055, 5.957, 20.18], [1.559, 5.161, 20.186], [-4.456, 3.158, 20.94], [1.166, 2.349, 20.936], [-1.246, 5.571, 20.947], [-3.652, 8.763, 20.912], [1.962, 7.983, 20.912]]}, "structure_relaxed_in_r2scan": {"lattice_angstrom": [[4.014, 8.028, 0.0], [-8.028, 4.014, 0.0], [3.184, -2.189, 38.064]], "species": ["Si", "Si", "Si", "Si", "Si", "Er", "Er", "Er", "Er", "Er", "Er", "Er", "Er", "Er", "Er", "As", "As", "As", "As", "As", "Al", "Al", "Al", "Al", "Al", "Er", "Er", "As", "As", "As", "As", "As", "Al", "Al", "Al", "Al", "Al", "As", "As", "As", "As", "As", "Al", "Al", "Al", "Al", "Al", "As", "As", "As", "As", "As", "Al", "Al", "Al", "Al", "Al", "As", "As", "As", "As", "As", "Al", "Al", "Al", "Al", "Al", "As", "As", "As", "As", "As", "Al", "Al", "Al", "Al", "Al", "As", "As", "As", "As", "As", "Al", "Al", "Al", "Al", "Al", "As", "As", "As", "As", "As", "Al", "Al", "Al", "Al", "Al", "Er", "As", "As", "As", "As", "As", "Er", "Er", "Er", "Er", "Er", "Er", "Er", "Er", "Er", "Si", "Si", "Si", "Si", "Si", "Si", "Si", "Si", "Si", "Si", "Er", "Er", "Er", "Er", "Er", "Er", "Er", "Er", "Er", "Er", "Si", "Si", "Si", "Si", "Si"], "cartesian_positions_angstrom": [[-3.627, 3.345, -15.734], [-0.414, 5.73, -15.732], [-2.833, 8.968, -15.738], [2.804, 8.157, -15.729], [-6.032, 6.559, -15.709], [-0.012, 8.551, -15.146], [2.379, 5.35, -15.066], [-6.436, 3.758, -15.097], [-0.81, 2.936, -15.069], [-3.214, 6.143, -15.066], [-3.617, 3.289, -12.843], [-0.381, 5.71, -12.79], [-2.762, 8.959, -12.808], [-6.02, 6.635, -12.755], [2.784, 8.171, -12.786], [-0.008, 8.494, -12.335], [-6.466, 3.766, -12.259], [2.478, 5.404, -12.122], [-3.146, 6.15, -12.153], [-0.836, 2.908, -12.106], [-4.869, 4.966, -10.564], [-1.134, 9.872, -10.38], [-2.65, 2.278, -10.074], [1.019, 5.946, -10.063], [-1.715, 5.987, -9.981], [-3.937, 10.028, -9.717], [0.468, 1.912, -9.713], [2.081, 8.083, -8.834], [1.964, 4.072, -8.587], [-2.054, 7.989, -8.577], [-6.037, 3.804, -8.525], [-1.945, 4.029, -8.48], [0.018, 8.073, -7.225], [-4.036, 7.939, -7.105], [-4.01, 3.958, -7.116], [3.977, 7.996, -7.084], [0.06, 4.099, -7.031], [0.013, 10.004, -5.694], [-4.033, 5.963, -5.68], [-4.028, 9.988, -5.69], [-0.003, 2.012, -5.691], [0.009, 6.112, -5.682], [2.007, 6.021, -4.257], [-2.007, 2.007, -4.257], [-2.007, 6.021, -4.257], [-2.007, 10.034, -4.257], [-6.021, 6.021, -4.257], [2.007, 8.028, -2.838], [-2.007, 4.014, -2.838], [-2.007, 8.028, -2.838], [-6.021, 4.014, -2.838], [2.007, 4.014, -2.838], [-4.014, 8.028, -1.419], [4.014, 8.028, -1.419], [0.0, 4.014, -1.419], [0.0, 8.028, -1.419], [-4.014, 4.014, -1.419], [-4.014, 10.034, 0.0], [0.0, 2.007, 0.0], [0.0, 6.021, 0.0], [-4.014, 2.007, 0.0], [-4.014, 6.021, 0.0], [-2.007, 6.021, 1.419], [-2.007, 10.034, 1.419], [-6.021, 6.021, 1.419], [2.007, 6.021, 1.419], [-2.007, 2.007, 1.419], [-2.007, 8.028, 2.838], [-6.021, 4.014, 2.838], [2.007, 4.014, 2.838], [2.007, 8.028, 2.838], [-2.007, 4.014, 2.838], [0.0, 4.014, 4.257], [0.0, 8.028, 4.257], [-4.014, 4.014, 4.257], [-4.014, 8.028, 4.257], [0.0, 0.0, 4.257], [-0.079, 6.026, 5.665], [-4.03, 2.014, 5.705], [-4.012, 6.021, 5.728], [-3.972, 10.032, 5.669], [0.053, 1.994, 5.68], [1.98, 5.954, 6.954], [-1.966, 2.152, 7.042], [-6.008, 6.002, 7.183], [-2.014, 10.046, 7.19], [-2.03, 5.958, 7.214], [2.039, 8.029, 8.332], [-1.788, 3.969, 8.62], [1.919, 4.082, 8.583], [-2.075, 8.014, 8.641], [-5.931, 4.02, 8.705], [-0.006, 8.605, 9.839], [-3.766, 3.292, 9.893], [-4.039, 11.754, 9.937], [1.785, 6.175, 9.948], [-4.081, 8.631, 10.024], [-0.113, 3.918, 11.147], [0.312, 6.83, 11.83], [-0.451, 1.18, 11.887], [-5.307, 7.568, 11.996], [-2.879, 4.378, 11.986], [-2.058, 9.958, 12.043], [-5.682, 4.729, 12.447], [-2.503, 7.183, 12.476], [0.718, 9.632, 12.532], [-4.798, 10.361, 12.544], [0.353, 6.75, 14.789], [-0.446, 1.156, 14.806], [-5.29, 7.582, 14.83], [-2.845, 4.342, 14.833], [-2.062, 9.964, 14.863], [-2.464, 7.144, 15.428], [-5.668, 4.763, 15.426], [0.781, 9.572, 15.431], [3.137, 6.367, 15.432], [-0.056, 3.957, 15.581], [-0.838, 8.354, 17.079], [-3.268, 11.588, 17.079], [-1.641, 2.764, 17.102], [-4.063, 5.96, 17.08], [1.544, 5.165, 17.086], [-4.475, 3.151, 17.755], [1.162, 2.335, 17.786], [-1.263, 5.579, 17.787], [-3.651, 8.769, 17.754], [1.965, 7.979, 17.752], [-0.844, 8.378, 20.019], [-3.248, 11.591, 20.028], [-1.651, 2.759, 20.044], [-4.066, 5.958, 20.028], [1.568, 5.165, 20.032], [-4.462, 3.157, 20.715], [1.162, 2.365, 20.714], [-1.249, 5.561, 20.729], [-3.646, 8.764, 20.696], [1.954, 7.978, 20.705]]}}], "notes_on_the_results": {"notes": ["in cells 1 and 2 the two interfaces together are rich in the semiconductor's anions, as the search could choose among a face's endings and add atoms; a real contact with fewer to draw on could have another barrier", "at electron barriers under 0.04 eV the Fermi level is inside r²SCAN's own conduction band, whose electrons may hold the barrier up", "in 1 of its 2 cells the two crystals have mixed, so the interface isn't abrupt: the barrier there is that of the mixed layer found, and not of the contact's own crystal and face, and the interface energy includes the heat of that reaction, as far as this thin cell and short search let it go", "the search could add or remove atoms at the chemical potentials given, as if from a reservoir, and the interface energy includes what that gained; had the two crystals been their only source, with pure elements left over, the same cells would give 0.96 J/m², or less if those elements reacted in turn"]}, "run_times": ["structure search with the learned potential PET-MAD, 6 runs (104 to 142 atoms): 435 to 822 s each on 16 vCPUs (AMD EPYC).", "r²SCAN relaxation in our DFT code, 2 runs (108 to 137 atoms): 62 to 194 s each on 16 vCPUs (AMD EPYC).", "r²SCAN single point in our DFT code (108 atoms): 346 s on 16 vCPUs (AMD EPYC).", "r²SCAN single point in our DFT code (137 atoms): 206 s on 16 vCPUs (AMD EPYC)."]}